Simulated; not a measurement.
{"formula": "Sr2PdIn3", "space_group": "Cm", "property": "plasma frequency and Fermi velocity", "method": {"name": "r²SCAN", "program": "The DFT code and BoltzTraP2 26.3.1", "known_error": "In our tests on 28 metals, its plasma frequencies missed the measured ones by 13% in the median and were mostly too high, most of all in the magnets Fe and FeSn, at 1.7 and 2.6 times the measured."}, "notes": ["BoltzTraP2 interpolated the bands from 352 irreducible k-points. The sums over the Fermi surface are at 300 K, without spin–orbit coupling. The plasma frequency is Drude's, unscreened. All electrons are taken to have one mean free path λ, which isn't calculated. Correlations that make electrons heavier are left out."], "structure": {"cell": {"a": 11.373, "b": 4.837, "c": 7.915, "beta": 130.29}, "sites": [["Sr", "2a", 0, 0, 0], ["Sr", "2a", 0.1145, 0, 0.6081], ["Pd", "2a", 0.396, 0, 0.5864], ["In", "2a", 0.3869, 0, 0.2189], ["In", "2a", 0.6964, 0, 0.9913], ["In", "2a", 0.7393, 0, 0.4156]], "relaxed_in": "r²SCAN", "starting_structure": "a calculated one from the Alexandria database"}, "values": {"plasma_frequency_eV": 3.28, "rms_fermi_velocity_1e5_m_per_s": 6.01, "resistivity_times_mean_free_path_1e-16_ohm_m2": 30.9, "lowest_plasma_frequency_eV": 2.25, "highest_plasma_frequency_eV": 3.77, "resistivity_times_mean_free_path_along_best_axis_1e-16_ohm_m2": 21.5, "resistivity_times_mean_free_path_along_worst_axis_1e-16_ohm_m2": 58.2}, "ground_state": {"method": "r²SCAN", "program": "dft", "energy_above_hull_meV_per_atom": 23, "magnetic_order": "none"}, "notes_on_the_results": {"notes": ["The plasma frequency is 3.77 eV along b, 3.60 at 8° from the normal to the bc plane and 2.25 at 8° from c, with a root mean square of 3.28. On their own k-mesh, these sums have 0.31 states per eV and atom at the Fermi level.", "The resistivity times λ is 21.5 × 10⁻¹⁶ Ω m² along b, 30.0 at 10° from the normal to the bc plane and 58.2 at 10° from c, with a harmonic mean of 30.9."]}, "run_times": {"this_property": ["r²SCAN single point with band energies, 3 runs (6 atoms, 288 k-points): from 11 s (bands at 137 k-points) to 22 s (bands at 320 k-points) on 16 vCPUs (AMD EPYC), summing to 55 s.", "BoltzTraP2, band interpolation and Boltzmann transport, 2 runs (6 atoms, 3 bands): 6 s (137 irreducible k-points) and 7 s (352 irreducible k-points) on 4 vCPUs (Intel Xeon).", "Together these used 16 vCPU-minutes."]}}